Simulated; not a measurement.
{"formula": "Zr2Al4C5", "space_group": "R-3m", "property": "relaxed structure and formation energy", "method": {"name": "r²SCAN", "program": "dft", "known_error": "On alloys and other crystals with few anions or none in our tests, it missed measured formation enthalpies by 0.05 eV per atom and volumes by 1.5% on average. Its competing phases and elements may have used one too. Put on one zero, their energies agreed within 0.13 meV per atom in nine of ten, but about one magnetic run in fifty ended in another state."}, "notes": ["The hull is built from a list of measured and predicted phases of these elements, in the same method. Most of those were relaxed by a learned potential and then loosely by DFT, which in a few left the potential's cell as it was.", "In our tests the cohesive energies of 22 transition metals missed by 0.4 eV per atom on average, and a compound carries its elements' errors in proportion.", "The states at the Fermi level are averaged over about 0.1 eV.", "A label such as Al1 counts that element's sites, in the structure's order.", "The formation energy is relative to ω-Zr (lower in r²SCAN than its usual form), fcc Al and graphite.", "Our list of phases has no other structure of this formula, so none was compared."], "values": {"formation_energy_eV_per_atom": -0.504, "energy_above_hull_meV_per_atom": 29, "cohesive_energy_eV_per_atom": 6.31, "band_gap_eV": 0.0, "states_at_fermi_level_per_eV_per_atom": 0.17, "unenhanced_sommerfeld_coefficient_mJ_per_K2_per_mol_of_atoms": 0.41, "density_g_per_cm3": 4.4, "volume_Å3_per_atom": 12.03, "magnetic_order": "none", "dimensions_of_bonding": 3, "is_polar": false, "nearest_neighbours_Å": {"Al–C": 1.94, "Zr–C": 2.36}, "neighbours": {"Zr": "6 C (3 at 2.36 and 3 at 2.38 Å), 3 Al at 3.00 Å and 9 Zr (3 at 3.33 and 6 at 3.34 Å) [ZrC₆ octahedron]", "Al1": "4 C (1 at 1.94 and 3 at 2.13 Å), 3 Al at 2.97 Å and 3 Zr at 3.00 Å [AlC₄ tetrahedron, angles 103 to 115°]", "Al2": "4 C (3 at 1.96 and 1 at 2.16 Å) and 3 Al at 2.66 Å [AlC₄, with angles of 100 and 117°]", "C1": "6 Zr at 2.36 Å", "C2": "5 Al (1 at 1.94, 3 at 1.96 and 1 at 2.16 Å)", "C3": "3 Al at 2.13 Å and 3 Zr at 2.38 Å"}, "lowest_mixture_of_other_formulas": [{"formula": "Zr2Al3C4", "space_group": "P6_3/mmc", "share_of_atoms": 0.818, "formation_energy_eV_per_atom": -0.609, "structure_is_from": "the Materials Project"}, {"formula": "Al4C3", "space_group": "R-3m", "share_of_atoms": 0.159, "formation_energy_eV_per_atom": -0.22, "structure_is_from": "the Materials Project"}, {"formula": "C", "share_of_atoms": 0.023}], "energy_above_that_mixture_meV_per_atom": 29}, "measured": ["Measured at an unlisted temperature, in space group R3m: a = 3.322 Å and c = 40.948 Å (Sugiura et al., Journal of Solid State Chemistry 181, 2864, 2008; COD 1528898). The relaxed volume is 1.4% larger. The relaxed crystal is more symmetric than the measured one: its cell's shape differs by strains of up to 0.3%, and its atoms are displaced by up to 0.20 Å.", "Measured on Zr2Al4C5 (R3m): volume 11.86 Å³/atom (diffraction)."], "structure": {"cell": {"a": 3.343, "c": 41.014}, "sites": [["Zr", "6c", 0, 0, 0.3665], ["Al", "6c", 0, 0, 0.0891], ["Al", "6c", 0, 0, 0.1891], ["C", "3a", 0, 0, 0], ["C", "6c", 0, 0, 0.1363], ["C", "6c", 0, 0, 0.2662]], "relaxed_in": "r²SCAN", "before_relaxation": {"source": "a measured one from the Crystallography Open Database", "space_group": "R3m", "cell": {"a": 3.322, "c": 40.948}, "sites": [["Zr", "3a", 0, 0, 0], ["Zr", "3a", 0, 0, 0.2686], ["Al", "3a", 0, 0, 0.4398], ["Al", "3a", 0, 0, 0.5454], ["Al", "3a", 0, 0, 0.7222], ["Al", "3a", 0, 0, 0.8204], ["C", "3a", 0, 0, 0.3702], ["C", "3a", 0, 0, 0.4985], ["C", "3a", 0, 0, 0.6362], ["C", "3a", 0, 0, 0.7695], ["C", "3a", 0, 0, 0.9005]]}}, "notes_on_the_results": {"notes": ["DFT reaches this structure both by itself and after a learned potential has taken the relaxation's first steps. No distortion of lower symmetry was looked for, except any that an order of spins or orbitals brings, so the crystal may be unstable against one.", "The crystal's relaxation began in space group R3m with 11 atoms in the primitive cell, and ended within 0.03 Å of the higher symmetry of space group R-3m.", "Through its 6 C, Zr shares edges with 9 Zr and 3 Al, and corners with 3 Zr (Zr–C–Zr 180°) and 3 Al. Through its 4 C, Al1 shares edges with 3 Zr, and corners with 3 Zr and 10 Al (Al–C–Al 100 to 180°). Through its 4 C, Al2 shares edges with 3 Al, and corners with 10 Al (Al–C–Al 100 to 180°).", "The relaxed crystal is itself among the listed phases, one from the Materials Project, and the Materials Project or the COD lists a sample in its space group.", "No moments survive from a start with parallel spins.", "Its electrons could fill whole bands, but these overlap the next by at least 0.70 eV."]}, "run_times": {"relaxation_and_ground_state": ["r²SCAN single point, 5 runs (11 atoms): from 7 s (242 k-points, light settings) to 13 s (675 k-points) on 4 vCPUs (AMD EPYC), summing to 50 s.", "r²SCAN relaxation (11 atoms, 361 k-points, 7 steps): 9 s on 16 vCPUs (AMD EPYC).", "r²SCAN relaxation (11 atoms, 128 k-points, 6 steps): 12 s on 4 vCPUs (AMD EPYC).", "r²SCAN single point with band energies (11 atoms, 361 k-points, bands at 165 k-points): 5 s on 16 vCPUs (AMD EPYC).", "Together these used 7.9 vCPU-minutes."]}}